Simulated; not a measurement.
{"formula": "CaTi2Pd9", "space_group": "P4/mmm", "property": "relaxed structure and formation energy", "method": {"name": "r²SCAN", "program": "dft", "known_error": "On alloys and other crystals with few anions or none in our tests, it missed measured formation enthalpies by 0.05 eV per atom and volumes by 1.5% on average. Its competing phases and elements may have used any of our builds. Put on one zero, their energies agreed within 0.13 meV per atom in nine of ten, but about one magnetic run in fifty ended in another state."}, "notes": ["A learned potential took the relaxation's first steps, and DFT finished it. No distortion of lower symmetry was looked for, except any that an order of spins or orbitals brings, so the crystal may be unstable against one.", "The hull is built from a list of measured and predicted phases of these elements, in the same method. Most of those were relaxed by a learned potential and then loosely by DFT, which in a few left the potential's cell as it was.", "In our tests the cohesive energies of 22 transition metals missed by 0.4 eV per atom on average, and a compound carries its elements' errors in proportion.", "The states at the Fermi level are averaged over about 0.1 eV.", "A label such as Pd1 counts that element's sites, in the structure's order.", "Our list of phases has no other structure of this formula, so none was compared."], "structure": {"cell": {"a": 3.952, "c": 11.917}, "sites": [["Ca", "1a", 0, 0, 0], ["Ti", "2g", 0, 0, 0.3342], ["Pd", "1c", 0.5, 0.5, 0], ["Pd", "2e", 0, 0.5, 0.5], ["Pd", "2h", 0.5, 0.5, 0.341], ["Pd", "4i", 0, 0.5, 0.1833]], "relaxed_in": "r²SCAN", "before_relaxation": {"source": "a calculated one from the Alexandria database", "space_group": "P4/mmm", "cell": {"a": 3.986, "c": 12.012}, "sites": [["Ca", "1a", 0, 0, 0], ["Ti", "2g", 0, 0, 0.335], ["Pd", "1c", 0.5, 0.5, 0], ["Pd", "2e", 0, 0.5, 0.5], ["Pd", "2h", 0.5, 0.5, 0.3411], ["Pd", "4i", 0, 0.5, 0.1834]]}}, "values": {"formation_energy_eV_per_atom": -0.626, "energy_above_hull_meV_per_atom": 5, "cohesive_energy_eV_per_atom": 4.66, "band_gap_eV": 0.0, "states_at_fermi_level_per_eV_per_atom": 0.45, "unenhanced_sommerfeld_coefficient_mJ_per_K2_per_mol_of_atoms": 1.07, "density_g_per_cm3": 9.76, "volume_Å3_per_atom": 15.51, "magnetic_order": "none", "dimensions_of_bonding": 3, "is_polar": false, "nearest_neighbours_Å": {"Ti–Pd": 2.67, "Pd–Pd": 2.73, "Ca–Pd": 2.79}, "neighbours": {"Ca": "12 Pd (4 at 2.79 and 8 at 2.95 Å) [cuboctahedron]", "Ti": "12 Pd (4 at 2.67, 4 at 2.79 and 4 at 2.80 Å) [cuboctahedron]", "Pd1": "4 Ca at 2.79 Å and 8 Pd at 2.95 Å [cuboctahedron]", "Pd2": "8 Pd (4 at 2.74 and 4 at 2.79 Å) and 4 Ti at 2.79 Å [cuboctahedron]", "Pd3": "8 Pd (4 at 2.73 and 4 at 2.74 Å) and 4 Ti at 2.80 Å [cuboctahedron]", "Pd4": "2 Ti at 2.67 Å, 8 Pd (2 at 2.73, 4 at 2.79 and 2 at 2.95 Å) and 2 Ca at 2.95 Å [cuboctahedron]"}, "shortest_distances_of_other_pairs_Å": {"Ti–Ti": 3.95, "Ca–Ca": 3.95, "Ca–Ti": 3.98}, "lowest_mixture_of_other_formulas": [{"formula": "TiPd3", "space_group": "P6_3/mmc", "share_of_atoms": 0.5, "formation_energy_eV_per_atom": -0.658, "structure_is_from": "the Materials Project"}, {"formula": "CaPd2", "space_group": "Fd-3m", "share_of_atoms": 0.25, "formation_energy_eV_per_atom": -0.716, "structure_is_from": "the Materials Project"}, {"formula": "TiPd5", "space_group": "Cmmm", "share_of_atoms": 0.25, "formation_energy_eV_per_atom": -0.491, "structure_is_by_analogy": true}], "energy_above_that_mixture_meV_per_atom": 5}, "notes_on_the_results": {"notes": ["The formation energy is relative to fcc Ca, ω-Ti (lower in r²SCAN than its usual form) and fcc Pd (ferromagnetic in r²SCAN, unlike the real metal; the moments lower that metal by about 10 meV per Pd atom).", "The relaxed crystal is itself among the listed phases, one from Alexandria.", "No lower state came from starting with parallel or opposed spins."]}, "run_times": {"relaxation_and_ground_state": ["The learned potential PET-MAD, first guess at the structure, which DFT may not use (12 atoms): 9 s on 4 vCPUs (Intel Xeon).", "r²SCAN single point, 10 runs (12 atoms): from 13 s (196 k-points, light settings) to 28 s (243 k-points, spin-polarised, light settings) on 4 vCPUs (AMD EPYC), summing to 3.2 min.", "r²SCAN single point, 4 runs (24 atoms, spin-polarised, light settings): from 13 s (98 k-points) to 28 s (128 k-points) on 16 vCPUs (AMD EPYC), summing to 74 s.", "r²SCAN relaxation (12 atoms, 196 k-points, 4 steps): 11 s on 16 vCPUs (AMD EPYC).", "r²SCAN single point with band energies (12 atoms, 256 k-points, bands at 126 k-points): 13 s on 16 vCPUs (AMD EPYC).", "Together these used 39 vCPU-minutes."]}}